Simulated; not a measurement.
{"formula": "K2Mg2TeO6", "space_group": "C2/m", "property": "electric field gradients and quadrupole couplings", "method": {"name": "r²SCAN", "program": "dft", "known_error": "In our tests on 74 crystals, 83 quadrupole couplings of various elements lay typically 10% from the measured ones, and within 25% four times in five, though small ones can be far off."}, "notes": ["The gradients are for atoms at rest. Vzz is the tensor's principal value of largest size. A coupling is the size of eQVzz/h, for the isotope's tabulated quadrupole moment Q (Stone, IAEA, INDC(NDS)-0833, 2021). A site's number counts its element's sites in the structure's order.", "Spin–orbit coupling is left out, which can move the gradients at and beside Te. In our tests it moved some heavy elements' by next to nothing, and Bi's in Bi₂Se₃ by over half.", "The remaining notes are on the crystal's structure and ground state.", "The gap in r²SCAN is typically 20 to 30% too narrow, by our tests."], "structure": {"cell": {"a": 5.357, "b": 9.147, "c": 6.515, "beta": 107.88}, "sites": [["K", "4g", 0, 0.1745, 0], ["Mg", "4h", 0, 0.335, 0.5], ["Te", "2c", 0, 0, 0.5], ["O", "4i", 0.2445, 0, 0.3328], ["O", "8j", 0.2142, 0.1556, 0.6698]], "relaxed_in": "r²SCAN", "starting_structure": "a calculated one, made by putting other elements into a structure from the Materials Project or the Crystallography Open Database and relaxing it with the learned potential PET-OMat"}, "values": {"sites": {"K": {"Vzz_1e21_V_per_m2": -5.34, "asymmetry": 0.27, "isotope": "39K", "quadrupole_coupling_size_MHz": 7.79, "highest_NQR_line_MHz": 3.94}, "Mg": {"Vzz_1e21_V_per_m2": 1.15, "asymmetry": 0.29, "Vzz_axis": "at 68° to its shortest bond (to O)", "isotope": "25Mg", "quadrupole_coupling_size_MHz": 5.54, "highest_NQR_line_MHz": 1.64}, "Te": {"Vzz_1e21_V_per_m2": 3.25, "asymmetry": 0.16}, "O1": {"Vzz_1e21_V_per_m2": 10.4, "asymmetry": 0.03, "isotope": "17O", "quadrupole_coupling_size_MHz": 6.45, "highest_NQR_line_MHz": 1.94}, "O2": {"Vzz_1e21_V_per_m2": 10.5, "asymmetry": 0.08, "isotope": "17O", "quadrupole_coupling_size_MHz": 6.51, "highest_NQR_line_MHz": 1.95}}}, "ground_state": {"method": "r²SCAN", "program": "dft", "energy_above_hull_meV_per_atom": 0, "magnetic_order": "none"}, "run_times": {"this_property": ["r²SCAN single point with electric field gradients (11 atoms, 240 k-points): 15 s on 4 vCPUs (Intel Xeon)."]}}